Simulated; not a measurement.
{"step": "CH3CHC* → CH2CHC* + H*", "face": "θ-CuAl₂(001)", "about": "Part of a network of reactions for the thermal atomic layer deposition of CuAl2 on itself. The slab was cut from the crystal at rev-vdW-DF2's lattice (a = 6.044, c = 4.870 Å), and is 7.1 Å thick, with its lowest 55% of atoms held and Al outermost. In rev-vdW-DF2 it had the lowest surface energy of 29 endings of 9 low-index faces that aren't polar, each in its smallest cell, at chemical potentials midway between those of the film's equilibria with its two neighbouring solids. In rev-vdW-DF2's tests of this slab with Cl, CO and an adatom, a finer k-mesh than the energies' moved an energy of adsorption by up to 0.07 eV (5.8%), a wider cell (where the site was the same) by 0.02 eV (1.8%), and more held layers by 0.10 eV (8.0%), where the percentages are of those energies' mean size. The film is taken to be this form of the crystal, though it may grow in another, or be amorphous.", "method": "Plane-wave PAW DFT in our DFT code. rev-vdW-DF2 made the structures and vibrations, from starts that learned potentials proposed, and r²SCAN+rVV10, optB88-vdW and RPBE are single points on those structures. optB88-vdW is close kin to rev-vdW-DF2, so their agreement shows little, and RPBE has no dispersion, so it binds large fragments too weakly. A star marks what is adsorbed. Each fragment is alone in its cell on a clean face, where a film that grows is crowded and rough. Energies are electronic, with no zero-point energy unless they say so. The slab is Al64Cu24, with its lowest 48 atoms held, in a cell of 1.46 nm² by 25 Å, with a dipole correction. Its k-mesh is 3×3 for structures and 3×3 for energies, which are extrapolated from a Gaussian smearing of 0.2 eV. Each energy had a search for lower electronic states. rev-vdW-DF2's also tested for a magnet, and the other methods have spin only where it found one. Wavenumbers are with the slab held still, so by the reduced mass the stretch of a bond to one of its atoms is too low, by up to about half where that atom is much the lighter. Reactants and products are each at their lowest found, and apart, from runs that aren't among those timed here. Atoms count as bonded within 1.22 times the sum of their covalent radii plus 0.1 Å, and hollows of different stacking aren't told apart.", "search": "The learned potential PET-MAD began 18 scans and 40 guesses with the bonds half made, and refined the lowest, which it also tried at 24 other places. Another learned potential climbed from 32 copies of the lowest tops. DFT tried 2 of the lowest paths, and a lower one may exist. Moves between sites and conformers are taken to be faster than the step. One calculator jumped between all these structures, which is the likely cause of any warning on its trajectory's energy.", "known_errors": ["Against 15 barriers of small molecules on Ru, Rh, Ir and NiAl, derived from measurements (three are those of functionals that match molecular beams, one of them RPBE), the mean absolute error was 0.41 eV (46% of the mean size) in rev-vdW-DF2, 0.50 (55%) in r²SCAN+rVV10, 0.35 (39%) in optB88-vdW and 0.16 (18%) in RPBE. On average rev-vdW-DF2 put the 7 from the gas 0.56 eV (77%) too low, the 5 splittings on the surface 0.29 eV (31%) too low and the 3 recombinations 0.28 eV (22%) too high. In rev-vdW-DF2, 29 differences between them of over 0.2 eV (0.87 on average) were 58% off, and 86% had the right sign. So rev-vdW-DF2 missed our pass mark (0.2 eV and 25%, with differences under 50% off and 85% right in sign). RPBE met it. Trends between faces are barely tested. No measured case had a halogen, a precursor or a large ligand, or was on Mo or a silicide.", "A random 162 steps were searched again on PET-MAD alone, about three times as hard and from another seed. In rev-vdW-DF2 its top was over 0.1 eV lower (about 14% of a typical barrier) in 24, and that much higher in 11. Only 10 of the lower ones were converged saddles that lead to the products, and those were at most 0.5 eV lower.", "As a test of the program alone, VASP made r²SCAN+rVV10 single points on the same structures for 1099 steps of smaller fragments without spin. Its barriers differed from our DFT code's by a mean 0.004 eV (0.6% of their mean size), and by at most 0.03."], "outcome": "The top is a saddle that was converged on DFT's forces, with a negative curvature along its mode. DFT relaxations from its two sides gave the structures before and after it. Those could stop at 0.05 eV/Å, so either may be a shelf and no true minimum.", "top_above_the_reactants_eV": {"rev-vdW-DF2": 1.01, "r²SCAN+rVV10": 1.2, "optB88-vdW": 0.97, "RPBE": 1.04, "range": "0.23 eV, 22% of their mean size (0.23 eV without RPBE)"}, "reaction_energy_eV": {"rev-vdW-DF2": 0.19, "r²SCAN+rVV10": 0.33, "optB88-vdW": 0.11, "RPBE": 0.27, "range": "0.22 eV, 98% of their mean size (0.22 eV without RPBE)", "signs": "agree"}, "rates": {"about": "By transition-state theory, at kT/h over the highest in free energy of the top and the two sides, with no tunnelling, diffusion or count of equivalent paths. Where two fragments meet, a constant is per site, and is to be multiplied by both coverages. The adsorbate's atoms vibrate harmonically on a rigid slab, with imaginary modes and those under 50 cm⁻¹ raised to that, which understates the entropy of what is loosely bound.", "°C": [200, 300, 400], "forward": {"rev-vdW-DF2_zero_point_change_to_the_top_eV": -0.17, "rev-vdW-DF2_prefactor_over_the_top_at_300_°C_per_s": "2.4e+12", "log10_rate_constant_per_s": {"rev-vdW-DF2": [3.4, 5.0, 6.2], "r²SCAN+rVV10": [1.4, 3.4, 4.7], "optB88-vdW": [3.8, 5.3, 6.4], "RPBE": [3.1, 4.8, 6.0], "range": [2.4, 1.9, 1.7], "range_without_RPBE": [2.4, 1.9, 1.7]}}, "backward": {"rev-vdW-DF2_zero_point_change_to_the_top_eV": -0.03, "rev-vdW-DF2_prefactor_over_the_top_at_300_°C_per_s": "1.1e+13", "log10_rate_constant_per_s": {"rev-vdW-DF2": [4.6, 6.1, 7.2], "r²SCAN+rVV10": [4.1, 5.6, 6.8], "optB88-vdW": [4.1, 5.7, 6.8], "RPBE": [5.1, 6.5, 7.5], "range": [1.0, 0.9, 0.7], "range_without_RPBE": [0.5, 0.5, 0.4]}}}, "in_rev-vdW-DF2": {"apart": {"CH3CHC*": "C to 3 Al; C to 1 Al", "CH2CHC*": "C to 3 Al; C to 1 Al (×2)", "H*": "H to 1 Al"}, "along_the_path": {"before": {"eV_against_the_top_on_the_structures_mesh": -0.88, "parting_C4–H6_Å": 1.1, "bonded": "C to 3 Al; C to 1 Al"}, "top": {"eV_against_the_top_on_the_structures_mesh": 0.0, "parting_C4–H6_Å": 1.66, "bonded": "C to 3 Al; H to 1 Al"}, "after": {"eV_against_the_top_on_the_structures_mesh": -0.45, "parting_C4–H6_Å": 3.1, "bonded": "C to 3 Al; H to 1 Al"}}, "at_the_top": {"bonds_to_the_slab_Å": {"C1–Al(s)": [2.0, 2.02, 2.07], "H6–Al(s)": [1.74]}, "own_bonds_Å": {"C1–C2": 1.43, "C2–H3": 1.1, "C2–C4": 1.39, "C4–H5": 1.09, "C4–H7": 1.09}, "bader_charge_e": -2.34, "bader_charges_e": {"C1": -1.85, "C2": -0.02, "H3": 0.01, "C4": -0.06, "H5": 0.02, "H6": -0.47, "H7": 0.03}, "work_function_eV": {"clean": 4.06, "with_it": 4.06}, "largest_move_of_a_slab_atom_Å": 0.6, "wavenumbers_cm-1": "821i 81 209 260 307 383 418 589 644 714 815 934 987 1102 1148 1248 1385 1477 2971 3012 3102", "structure_Å": "C1 0.00 0.00 1.31; C2 0.67 0.11 2.57; H3 1.04 -0.80 3.06; C4 1.08 1.33 3.09; H5 0.50 2.23 2.88; H6 2.13 1.88 1.92; H7 1.69 1.37 4.00; Al(s) 1.48 -0.51 -0.05; Al(s) -1.19 -1.35 0.38; Al(s) -0.60 1.54 0.18; Al(s) 2.58 2.38 0.31"}}, "run_times": ["a search for a fragment's poses with the learned potential PET-MAD (95 atoms): 459 s on 16 vCPUs (AMD EPYC).", "a search for a step's saddles with the learned potential PET-MAD (95 atoms): 390 s on 16 vCPUs (AMD EPYC).", "rev-vdW-DF2 search for a saddle and its ends in our DFT code, with the learned potential PET-MAD choosing the steps (95 atoms): 804 s on 16 vCPUs (AMD EPYC).", "rev-vdW-DF2 relaxation of a slab in our DFT code (88 atoms): 45 s on 16 vCPUs (AMD EPYC).", "rev-vdW-DF2 single point on a slab in our DFT code, with a search for lower electronic states, 3 runs (88 to 95 atoms): 29 to 490 s each on 16 vCPUs (AMD EPYC).", "r²SCAN+rVV10 single point on a slab in our DFT code, with a search for lower electronic states, 2 runs (88 to 95 atoms): 112 to 157 s each on 16 vCPUs (AMD EPYC).", "optB88-vdW single point on a slab in our DFT code, with a search for lower electronic states, 2 runs (88 to 95 atoms): 32 to 43 s each on 16 vCPUs (AMD EPYC).", "RPBE single point on a slab in our DFT code, with a search for lower electronic states, 2 runs (88 to 95 atoms): 34 to 53 s each on 16 vCPUs (AMD EPYC).", "searches for saddles and their ends with a learned potential, and not DFT (95 atoms): 23 s on one shared H100.", "rev-vdW-DF2 force constants of an adsorbate by finite differences in our DFT code, 2 runs (95 atoms): 483 to 486 s each on 16 vCPUs (AMD EPYC)."]}